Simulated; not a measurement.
{"formula": "BiMnO4", "space_group": "I4_1/a", "property": "refractive index and optical absorption", "method": {"name": "r²SCAN+U by independent particles, moved to HSE06's gap, without excitons, local fields, phonons or spin–orbit coupling", "program": "dft", "known_error": "We have no test on magnets, and in our tests on 54 other crystals with direct gaps over 1.2 eV, it missed the refractive index measured below the gap by 3% on average."}, "notes": ["In a magnet one shift for all transitions is crude, and those within an ion's own shell, which colour many such crystals, are missing. If p, d or f levels of Bi form a band edge, spin–orbit coupling mixes them, which can brighten a weak or forbidden transition, though not one that parity forbids, and can shrink the spread between polarisations.", "Spin–orbit coupling, which is left out, narrows the band gap by an estimated 0.08 eV, and may move the onsets by as much.", "The onsets share the error of HSE06's gap. In our tests on 44 magnetic insulators of 3d metals, HSE06 missed the measured gap, mostly an edge of absorption, by 0.7 eV on average, and was usually too wide.", "The remaining notes are on the crystal's structure and ground state.", "In our tests on oxides, the gap in r²SCAN with a U missed measured ones by 0.5 eV on average, and was about as often too wide as too narrow.", "r²SCAN+U can choose the wrong magnetic order, or give one to a crystal that really has none."], "caution": "Some of these results are doubtful; see the notes after them.", "values": {"refractive_index_at_long_wavelengths": 2.7, "electronic_permittivity": 7.3, "refractive_index_at_589_nm": 3.2, "refractive_index_at_589_nm_by_polarisation": {"across c": 3.35, "along c": 2.86}, "birefringence_at_long_wavelengths": 0.229, "birefringence_at_589_nm": 0.518, "abbe_number": null, "onset_of_direct_absorption_at_1_per_μm_eV": 2.21, "onset_above_band_gap_eV": 0.07, "onset_of_direct_absorption_at_10_per_μm_eV": 2.28, "direct_absorption_at_589_nm_per_μm": 0, "efficiency_of_an_ideal_solar_cell_0.5_μm_thick_by_direct_absorption_percent": 17.8}, "structure": {"origin_choice": 2, "cell": {"a": 5.066, "c": 11.721}, "sites": [["Bi", "4a", 0, 0.25, 0.125], ["Mn", "4b", 0, 0.25, 0.625], ["O", "16f", 0.1369, 0.001, 0.2986]], "relaxed_in": "r²SCAN+U (U = 1.7 eV on Mn)", "starting_structure": "a calculated one from the Open Quantum Materials Database"}, "ground_state": {"method": "r²SCAN+U", "program": "dft", "energy_above_hull_meV_per_atom": 188, "magnetic_order": "antiferromagnetic"}, "notes_on_the_results": {"notes": ["Every transition is moved up by 0.94 eV, which makes the least direct gap 2.19 eV, as in HSE06. The band gap in HSE06 is 2.14 eV, and without phonons nothing is absorbed between the two.", "The transition across r²SCAN+U's least direct gap is weak: its Kane energy 2|p|²/m is 0.06 eV, as a mean over polarisations (0.08 across c and 0.00 along c). The first transition at that point whose mean Kane energy is 1 eV or more lies 2.78 eV higher. But absorption is strong just above that gap, so the transition across the least direct gap doesn't describe the edge.", "Some polarisation reaches 1 per μm at 2.20 eV, and at 2.35 eV all of them do, a spread of 0.15 eV. By axis, it is first reached at 2.21 eV across c and 2.24 eV along c.", "Up to 9 eV, the mean ε₂, smoothed by 0.1 eV, has peaks of 5.5 at 2.9 eV, 7.3 at 5.1 eV and 7.8 at 7.3 eV.", "The mean index rises by 0.2230 from 656 to 486 nm, for an Abbe number of 9.9, which doesn't count, since the crystal absorbs at or near those wavelengths.", "Sunlight (AM1.5G) offers 11.7 mA/cm² above the band gap of 2.14 eV, of which a film 500 nm thick on a mirror, with no reflection at its front, absorbs 10.5 by direct transitions. With only the radiative loss of a perfect absorber with that gap, a film's efficiency would be 17.8%.", "The order of its spins splits polarisations that the given structure makes alike, so the spread of the onsets is unsure, and the birefringence may owe something to that order.", "The remaining notes are on the crystal's structure and ground state.", "Another structure of this formula, one built by analogy with a form of BiVO₄, in space group I4_1/amd, lies 14 meV per atom below the crystal."]}, "run_times": {"this_property": ["HSE06 single point with band energies (24 atoms, 3×3×3 k-mesh, bands at 10 k-points, spin-polarised): 88 s on 16 vCPUs (Intel Xeon).", "r²SCAN+U single point with independent-particle optics (24 atoms, 128 k-points, 64-point k-mesh for the optics, 195 bands, k·p interpolation between the k-points, spin-polarised): 2.1 min on 16 vCPUs (Intel Xeon).", "r²SCAN+U single point with independent-particle optics (24 atoms, 128 k-points, 1 k-point for the optics, 51 empty bands, spin-polarised): 51 s on 16 vCPUs (Intel Xeon).", "Together these used 71 vCPU-minutes."]}}